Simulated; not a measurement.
{"formula": "CaLa2Cr2Ti2O12", "space_group": "C2", "property": "magnetic ground state among collinear orders", "method": {"name": "r²SCAN+U (U = 1 eV on Cr and 1.4 eV on Ti)", "program": "dft", "known_error": "On oxides and halides with a U in our tests, it told rightly whether a magnet has a net moment or is an antiferromagnet in 158 of 184, missed measured ordered moments by 0.3 μB on average, and gave an order to 10 of 11 that really have none. Its competing phases and elements may have used any of our builds. Put on one zero, their energies agreed within 0.13 meV per atom in nine of ten, but about one magnetic run in fifty ended in another state."}, "notes": ["The moments are spins alone, and a site's is that within a sphere whose radius is about 0.4 of its atom's shortest bond.", "A label such as O4 counts that element's sites, in the structure's order."], "caution": "Some of these results are doubtful; see the notes after them.", "values": {"magnetic_order": "antiferromagnetic", "kind_of_order_is_decided_in_this_method": true, "net_moment_μB_per_formula_unit": 0.0, "site_moments_μB": {"Cr": [1.63, -1.63], "O4": [0.04, -0.04], "O1": [0.03, -0.03]}, "list_of_orders": [{"order": "the ground state's order (spins opposed in none of the Cr–Cr pairs at 5.27 Å, none at 5.35 Å and 6/7 at 5.41 Å)", "energy_meV_per_magnetic_atom": -13.5}, {"order": "spins opposed in none of the Cr–Cr pairs at 5.27 Å, half at 5.35 Å and all at 5.41 Å", "energy_meV_per_magnetic_atom": -9.2}, {"order": "spins opposed in all of the Cr–Cr pairs at 5.27 Å, half at 5.35 Å and 4/7 at 5.41 Å", "energy_meV_per_magnetic_atom": -7.2}, {"order": "spins opposed in all of the Cr–Cr pairs at 5.27 Å, half at 5.35 Å and 3/7 at 5.41 Å", "energy_meV_per_magnetic_atom": -4.8}, {"order": "parallel spins", "energy_meV_per_magnetic_atom": 0}]}, "structure": {"cell": {"a": 7.53, "b": 7.794, "c": 7.57, "beta": 90.04}, "sites": [["Ca", "2a", 0, 0, 0], ["La", "2a", 0, 0.5025, 0], ["La", "2b", 0, 0.9914, 0.5], ["Cr", "4c", 0.2481, 0.7469, 0.7468], ["Ti", "4c", 0.2479, 0.2474, 0.7432], ["O", "4c", 0.0036, 0.7347, 0.7155], ["O", "4c", 0.0049, 0.2585, 0.2032], ["O", "4c", 0.2079, 0.7483, 0.9959], ["O", "4c", 0.2117, 0.2474, 0.4945], ["O", "4c", 0.2236, 0.9987, 0.7602], ["O", "4c", 0.2262, 0.9969, 0.2389]], "relaxed_in": "r²SCAN+U (U = 1 eV on Cr and 1.4 eV on Ti)", "starting_structure": "a calculated one from the Alexandria database"}, "ground_state": {"method": "r²SCAN+U", "program": "dft", "energy_above_hull_meV_per_atom": 97}, "notes_on_the_results": {"notes": ["By their coarse meshes of k-points, the list's energies can be several meV off.", "The crystal's relaxation began in space group P1 with 19 atoms in the primitive cell, and ended within 0.03 Å of the higher symmetry of space group C2.", "Spins are parallel out to 5.36 Å, and opposed in 2/3 of the Cr–Cr pairs at 5.40 Å and in all at 5.42 Å. The spins form alternating (010) layers, 3.9 Å apart.", "This is the lowest state found from 15 collinear starts. The list's distances and energies, per Cr, are from rougher runs with fewer k-points, on the structure relaxed from parallel spins. With the two compared states relaxed and with the full k-points, this state lies 14.5 meV per Cr below parallel spins. The list leaves out further states, from −3.2 up.", "The electrons with a U may settle in several states, and this is the lowest that a search found in this cell.", "In our tests on oxides of tetravalent or pentavalent Cr, so narrow a gap in r²SCAN with a U was typically a quarter of HSE06's. So it may be several times too narrow, though the only one that we could set against measurement was too wide."]}}